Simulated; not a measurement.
{"step": "AlH3Cl* → AlH3* + Cl*", "face": "η₂-CuAl(001)", "about": "Part of a network of reactions for the thermal atomic layer deposition of CuAl on itself. The slab was cut from the crystal at rev-vdW-DF2's lattice (a = 12.064, b = 4.085, c = 6.914 Å), and is 11.3 Å thick, with its lowest 70% of atoms held and Al and Cu outermost. That cell is monoclinic, with β = 124.9°. In rev-vdW-DF2 it had the lowest surface energy of 43 endings of 6 low-index faces that aren't polar, each in its smallest cell, at chemical potentials midway between those of the film's equilibria with its two neighbouring solids. In rev-vdW-DF2's tests of this slab with Cl, CO and an adatom, a finer k-mesh than the energies' moved an energy of adsorption by up to 0.02 eV (1.6%), a wider cell (where the site was the same) by 0.01 eV (1.1%), and more held layers by 0.05 eV (3.6%), where the percentages are of those energies' mean size. The film is taken to be this form of the crystal, though it may grow in another, or be amorphous.", "method": "Plane-wave PAW DFT in our DFT code. rev-vdW-DF2 made the structures and vibrations, from starts that learned potentials proposed, and r²SCAN+rVV10, optB88-vdW and RPBE are single points on those structures. optB88-vdW is close kin to rev-vdW-DF2, so their agreement shows little, and RPBE has no dispersion, so it binds large fragments too weakly. A star marks what is adsorbed. Each fragment is alone in its cell on a clean face, where a film that grows is crowded and rough. Energies are electronic, with no zero-point energy unless they say so. The slab is Al60Cu55, with its lowest 80 atoms held, in a cell of 1.23 nm² by 27.5 Å, with a dipole correction. Its k-mesh is 2×2 shifted for structures and 3×3 shifted for energies, which are extrapolated from a Gaussian smearing of 0.2 eV. Each energy had a search for lower electronic states. rev-vdW-DF2's also tested for a magnet, and the other methods have spin only where it found one. Wavenumbers are with the slab held still, so by the reduced mass the stretch of a bond to one of its atoms is too low, by up to about half where that atom is much the lighter. Reactants and products are each at their lowest found, and apart, from runs that aren't among those timed here. Atoms count as bonded within 1.22 times the sum of their covalent radii plus 0.1 Å, and hollows of different stacking aren't told apart.", "search": "The learned potential PET-MAD began 18 scans and 40 guesses with the bonds half made, and refined the lowest, which it also tried at 24 other places. Another learned potential climbed from 32 copies of the lowest tops. DFT tried 1 of the lowest paths, and a lower one may exist. Moves between sites and conformers are taken to be faster than the step. One calculator jumped between all these structures, which is the likely cause of any warning on its trajectory's energy.", "known_errors": ["Against 15 barriers of small molecules on Ru, Rh, Ir and NiAl, derived from measurements (three are those of functionals that match molecular beams, one of them RPBE), the mean absolute error was 0.41 eV (46% of the mean size) in rev-vdW-DF2, 0.50 (55%) in r²SCAN+rVV10, 0.35 (39%) in optB88-vdW and 0.16 (18%) in RPBE. On average rev-vdW-DF2 put the 7 from the gas 0.56 eV (77%) too low, the 5 splittings on the surface 0.29 eV (31%) too low and the 3 recombinations 0.28 eV (22%) too high. In rev-vdW-DF2, 29 differences between them of over 0.2 eV (0.87 on average) were 58% off, and 86% had the right sign. So rev-vdW-DF2 missed our pass mark (0.2 eV and 25%, with differences under 50% off and 85% right in sign). RPBE met it. Trends between faces are barely tested. No measured case had a halogen, a precursor or a large ligand, or was on Mo or a silicide.", "In all 26 whole reactions that were checked against tabulated enthalpies (of metal halides, carbonyls and RuO₄), all four methods put the way from the gaseous precursor to the film too far uphill, by a mean 1.6 to 1.9 eV a molecule (47% to 57% of the mean size). Their spread doesn't show this error, and how it's shared among the steps is unknown.", "A random 162 steps were searched again on PET-MAD alone, about three times as hard and from another seed. In rev-vdW-DF2 its top was over 0.1 eV lower (about 14% of a typical barrier) in 24, and that much higher in 11. Only 10 of the lower ones were converged saddles that lead to the products, and those were at most 0.5 eV lower.", "As a test of the program alone, VASP made r²SCAN+rVV10 single points on the same structures for 1099 steps of smaller fragments without spin. Its barriers differed from our DFT code's by a mean 0.004 eV (0.6% of their mean size), and by at most 0.03."], "outcome": "The top is a saddle that was converged on DFT's forces, with a negative curvature along its mode. DFT relaxations from its two sides gave the structures before and after it. Those could stop at 0.05 eV/Å, so either may be a shelf and no true minimum.", "top_above_the_reactants_eV": {"rev-vdW-DF2": 0.3, "r²SCAN+rVV10": 0.44, "optB88-vdW": 0.28, "RPBE": 0.46, "range": "0.18 eV, 49% of their mean size (0.16 eV without RPBE)"}, "reaction_energy_eV": {"rev-vdW-DF2": 0.15, "r²SCAN+rVV10": 0.26, "optB88-vdW": 0.12, "RPBE": 0.2, "range": "0.14 eV, 77% of their mean size (0.14 eV without RPBE)", "signs": "agree"}, "rates": {"about": "By transition-state theory, at kT/h over the highest in free energy of the top and the two sides, with no tunnelling, diffusion or count of equivalent paths. Where two fragments meet, a constant is per site, and is to be multiplied by both coverages. The adsorbate's atoms vibrate harmonically on a rigid slab, with imaginary modes and those under 50 cm⁻¹ raised to that, which understates the entropy of what is loosely bound.", "°C": [200, 300, 400], "forward": {"rev-vdW-DF2_zero_point_change_to_the_top_eV": -0.04, "rev-vdW-DF2_prefactor_over_the_top_at_300_°C_per_s": "2.8e+12", "log10_rate_constant_per_s": {"rev-vdW-DF2": [9.6, 10.2, 10.6], "r²SCAN+rVV10": [8.1, 8.9, 9.5], "optB88-vdW": [9.8, 10.3, 10.7], "RPBE": [7.9, 8.8, 9.3], "range": [1.9, 1.5, 1.4], "range_without_RPBE": [1.7, 1.4, 1.2]}}, "backward": {"rev-vdW-DF2_zero_point_change_to_the_top_eV": 0.01, "rev-vdW-DF2_prefactor_over_the_top_at_300_°C_per_s": "9.8e+11", "log10_rate_constant_per_s": {"rev-vdW-DF2": [10.4, 10.7, 10.9], "r²SCAN+rVV10": [10.0, 10.3, 10.6], "optB88-vdW": [10.2, 10.5, 10.8], "RPBE": [9.1, 9.6, 10.0], "range": [1.3, 1.1, 0.9], "range_without_RPBE": [0.4, 0.4, 0.3]}}}, "in_rev-vdW-DF2": {"apart": {"AlH3Cl*": "Al to 3 Al and 2 Cu; H to 1 Al (×3)", "AlH3*": "Al to 3 Al and 2 Cu; H to 1 Al (×2)", "Cl*": "Cl to 1 Al"}, "along_the_path": {"before": {"eV_against_the_top_on_the_structures_mesh": -0.11, "parting_Al1–Cl2_Å": 2.54, "bonded": "Al to 3 Al and 1 Cu; Cl to 1 Al; H to 1 Al (×2)"}, "top": {"eV_against_the_top_on_the_structures_mesh": 0.0, "parting_Al1–Cl2_Å": 3.18, "bonded": "Al to 3 Al and 2 Cu; Cl to 1 Al; H to 1 Al (×2)"}, "after": {"eV_against_the_top_on_the_structures_mesh": -0.03, "parting_Al1–Cl2_Å": 3.53, "bonded": "Al to 3 Al and 2 Cu; Cl to 2 Al; H to 1 Al (×2)"}}, "at_the_top": {"bonds_to_the_slab_Å": {"Al1–Cu(s)": [2.59, 2.98], "Al1–Al(s)": [2.67, 2.92, 3.06], "Cl2–Al(s)": [2.31], "H4–Al(s)": [1.75], "H5–Al(s)": [1.72]}, "own_bonds_Å": {"Al1–H3": 1.59, "Al1–H4": 1.73, "Al1–H5": 1.76}, "bader_charge_e": -1.31, "bader_charges_e": {"Al1": 1.85, "Cl2": -0.83, "H3": -0.66, "H4": -0.81, "H5": -0.85}, "work_function_eV": {"clean": 4.09, "with_it": 4.56}, "d_band_centre_of_the_bonded_atoms_when_clean_eV": -3.59, "largest_move_of_a_slab_atom_Å": 0.32, "wavenumbers_cm-1": "32i 95 141 179 213 231 409 448 563 657 1031 1215 1381 1519 1866", "structure_Å": "Al1 0.00 0.00 1.80; Cl2 3.04 -0.91 2.01; H3 0.01 -0.44 3.33; H4 1.00 1.40 1.64; H5 -1.44 1.00 1.64; Cu(s) 0.29 0.10 -1.16; Al(s) 1.45 2.07 0.08; Cu(s) -0.75 -1.74 0.04; Al(s) 1.82 -1.60 0.17; Al(s) -1.98 0.52 0.08"}}, "run_times": ["a search for a fragment's poses with the learned potential PET-MAD (120 atoms): 266 s on 16 vCPUs (AMD EPYC).", "a search for a step's saddles with the learned potential PET-MAD (120 atoms): 1,073 s on 16 vCPUs (Intel Xeon).", "rev-vdW-DF2 search for a saddle and its ends in our DFT code, with the learned potential PET-MAD choosing the steps (120 atoms): 864 s on 16 vCPUs (Intel Xeon).", "rev-vdW-DF2 relaxation of a slab in our DFT code (115 atoms): 109 s on 16 vCPUs (Intel Xeon).", "rev-vdW-DF2 single point on a slab in our DFT code, with a search for lower electronic states, 3 runs (115 to 120 atoms): 61 to 696 s each on 16 vCPUs (AMD EPYC, Intel Xeon).", "r²SCAN+rVV10 single point on a slab in our DFT code, with a search for lower electronic states, 2 runs (115 to 120 atoms): 171 to 642 s each on 16 vCPUs (AMD EPYC, Intel Xeon).", "optB88-vdW single point on a slab in our DFT code, with a search for lower electronic states, 2 runs (115 to 120 atoms): 79 to 266 s each on 16 vCPUs (AMD EPYC, Intel Xeon).", "RPBE single point on a slab in our DFT code, with a search for lower electronic states, 2 runs (115 to 120 atoms): 43 to 50 s each on 16 vCPUs (AMD EPYC).", "searches for saddles and their ends with a learned potential, and not DFT (120 atoms): 13 s on one shared H100.", "rev-vdW-DF2 force constants of an adsorbate by finite differences in our DFT code (120 atoms): 1,108 s on 16 vCPUs (Intel Xeon)."]}